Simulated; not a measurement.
{"formula": "CdPdRh2O6", "space_group": "Cmmm", "property": "band gap", "method": {"name": "HSE06, without phonons or spin–orbit coupling", "program": "dft", "known_error": "In our tests HSE06 left no gap in two magnets that are measured to have one of about 1 eV or more."}, "notes": ["The calculation keeps the crystal's symmetry, so it could miss a gap that needs orbitals or charges to order, or atoms to pair.", "Spin–orbit coupling, which is left out, can open a gap in a partly filled 4d or 5d shell.", "An atomic sphere holds only a third to three quarters of a 4d or 5d ion's spin.", "The remaining notes are on the crystal's structure and ground state.", "Without a U, r²SCAN can turn an insulating oxide or halide with moments into a metal.", "r²SCAN can give a metal moments that are too large, or that the real one lacks, and can choose the wrong order."], "caution": "The crystal's structure or ground state is in some doubt; see the notes after the results.", "structure": {"cell": {"a": 7.169, "b": 10.239, "c": 3.105}, "sites": [["Cd", "2a", 0, 0, 0], ["Pd", "2b", 0.5, 0, 0], ["Rh", "4f", 0.25, 0.25, 0.5], ["O", "4j", 0, 0.17, 0.5], ["O", "8p", 0.2027, 0.3692, 0]], "relaxed_in": "r²SCAN", "starting_structure": "a calculated one from the Open Quantum Materials Database"}, "values": {"band_gap_eV": 0.0, "sizes_of_the_largest_moments_within_atomic_spheres_μB": {"Rh": 0.46, "Pd": 0.21, "O": 0.17}}, "ground_state": {"method": "r²SCAN", "program": "dft", "energy_above_hull_meV_per_atom": 0, "band_gap_eV": 0.0, "magnetic_order": "ferromagnetic"}, "notes_on_the_results": {"notes": ["Neither spin has a gap at the Fermi level in HSE06.", "The remaining notes are on the crystal's structure and ground state.", "The ground state leaves out spin–orbit coupling, which is strong on Rh, and can change or remove the moments, and with them the order and any gap."]}, "run_times": {"this_property": ["HSE06 single point with band energies, 2 runs (10 atoms, 150 k-points, bands at 11 k-points, spin-polarised): 64 s to 2.0 min each on 16 vCPUs (Intel Xeon).", "PBEsol+U single point, 4 runs (10 atoms, 45 k-points, spin-polarised): 7 to 9 s each on 4 vCPUs (Intel Xeon), summing to 33 s.", "PBEsol+U search for the lowest filling of the orbitals (10 atoms, 45 k-points, spin-polarised, light settings): 93 s on 4 vCPUs (Intel Xeon).", "Together these used 58 vCPU-minutes."]}}